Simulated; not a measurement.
{"material": "amorphous In₃₄Sn₂₉Zn₂₉Zr₈ oxide", "family": "amorphous oxide semiconductors", "design": {"base": "In", "second": "Zn", "second_percent": 29, "third": "Sn", "third_percent": 29, "fourth": "Zr", "fourth_percent": 8}, "nominal_atomic_percent": {"In": 13.39, "O": 60.63, "Sn": 11.42, "Zn": 11.42, "Zr": 3.15}, "method": "One cell of this glass, which learned potentials quenched from the melt and DFT then relaxed. One cell's values scatter about the glass's. Springs kept the hot anions from pairing. So fast a quench leaves more disorder than a real glass has, and the composition may really crystallise or unmix. VASP then calculated the cells in r²SCAN+rVV10 at one k-point, without spin. A learned potential proposes how the ions follow a strain or a field, and directions in which it slides are pinned. That can leave one cell's modulus a fifth too high. The moduli are Voigt's averages, an upper bound. Neighbours are counted within 1.32 times the cation's usual distance to its three nearest anions, and their means are over the cations. The mean bond length averages each kind of bond's median. The formation energy is from the elements' crystals and molecules, with no correction. The electrons' responses are plain r²SCAN's. The spectrum is of independent electrons on a finer mesh, with the empty bands raised by HSE06's shift. Tauc's line is fitted where α is 30,000 to 200,000 per cm, and no gap is given where it ends well below the cells' lowest transitions. The index is at 633 nm, from ε∞ in a finite field, with that spectrum's dispersion.", "check_against_measurements": {"summary": "Against measurements on dense films and bulk glasses of oxides and oxynitrides, this method's mean error, and its root-mean-square error in a change, were: density 1% low and 5% (45 cases); Young's modulus 18% low and 21% (29 cases); index 1% high and 3% (34 cases); dielectric constant κ 3% low and 37% (76 cases); Tauc gap 13% low and 23% (31 cases, and 1 with no value). Over amorphous materials of all sorts, they were 1% high and 2% for 50 bond lengths, and 1% high and 13% for 53 coordination numbers. No formation energy or thermal conductivity was compared.", "properties": {"density": {"bar": "met", "least_change_taken_as_resolved": "12%"}, "Young's modulus": {"bar": "missed, with an error in a change of 21% (23% among films), against a bar of 11% and 64% for predicting no change", "least_change_taken_as_resolved": "26%"}, "refractive index": {"bar": "missed, with an error in a change of 4.1% among films, against a bar of 3.5% and 19% for predicting no change", "least_change_taken_as_resolved": "7%"}, "dielectric constant κ": {"bar": "missed, with an error in a change of 37% (45% among films), against a bar of 15% and 90% for predicting no change", "least_change_taken_as_resolved": "57%"}, "mean bond length": {"bar": "missed, with an error in a change of 2.7% among films, against a bar of 2% and 22% for predicting no change", "least_change_taken_as_resolved": "4%"}, "mean coordination number": {"bar": "missed, with an error in a change of 13% (15% among films), against a bar of 10% and 69% for predicting no change", "least_change_taken_as_resolved": "17%"}}}, "atoms_in_the_cell": {"In": 14, "O": 63, "Sn": 12, "Zn": 12, "Zr": 3}, "density_g_per_cm3": 6.567, "youngs_modulus_gpa": 124.012, "mean_coordination": 5.561, "mean_bond_length_angstrom": 2.105, "formation_energy_ev_per_atom": -1.887, "bulk_modulus_gpa": 128.858, "shear_modulus_gpa": 46.287, "failures": [], "structure_from_the_learned_potential": {"cubic_cell_side_angstrom": 10.901, "positions_angstrom": {"In": [[8.454, 6.107, 5.3], [2.0, 7.751, 9.902], [3.812, 1.301, 10.429], [8.903, 4.664, 2.697], [9.75, 8.183, 1.891], [3.766, 1.949, 7.171], [6.826, 1.801, 8.259], [7.431, 10.334, 0.787], [10.814, 4.322, 6.62], [1.455, 2.665, 1.805], [9.01, 10.586, 8.849], [6.805, 8.03, 3.217], [4.943, 5.051, 9.267], [2.772, 7.103, 6.979]], "O": [[5.684, 6.4, 10.729], [7.809, 1.246, 1.864], [5.409, 1.495, 0.855], [4.595, 4.381, 3.454], [8.353, 0.783, 5.037], [0.113, 6.65, 9.907], [5.047, 7.1, 2.457], [5.018, 9.862, 6.334], [1.391, 5.702, 6.14], [7.622, 1.009, 10.052], [3.907, 6.481, 5.356], [3.874, 3.725, 5.829], [8.468, 5.867, 9.664], [5.995, 9.265, 10.298], [8.438, 2.88, 7.385], [10.164, 5.131, 4.642], [3.331, 8.786, 8.415], [10.884, 1.214, 1.768], [8.946, 9.889, 2.998], [9.392, 10.03, 0.103], [3.057, 5.991, 8.826], [7.338, 9.297, 4.964], [0.303, 4.027, 9.05], [1.198, 4.407, 0.68], [0.851, 7.791, 7.808], [0.079, 0.219, 4.341], [4.015, 4.283, 0.217], [10.313, 10.242, 7.066], [3.622, 10.228, 0.524], [9.141, 3.596, 0.719], [5.965, 4.975, 7.473], [3.178, 1.578, 2.417], [8.433, 6.749, 3.254], [5.944, 9.619, 2.138], [4.862, 0.734, 8.702], [8.659, 8.492, 9.005], [9.055, 7.917, 6.369], [1.864, 3.189, 3.854], [3.255, 9.552, 3.402], [0.686, 9.235, 1.554], [3.038, 2.938, 8.899], [2.012, 6.378, 3.415], [6.83, 4.246, 1.694], [1.753, 1.539, 10.779], [5.325, 0.857, 3.904], [3.004, 1.155, 5.361], [6.116, 7.771, 8.196], [10.747, 8.384, 4.154], [6.472, 6.854, 5.169], [2.92, 7.141, 0.706], [9.282, 5.527, 7.264], [5.788, 1.887, 6.357], [10.469, 1.026, 9.497], [7.804, 8.069, 1.014], [0.726, 2.506, 6.762], [1.015, 9.592, 9.671], [6.507, 3.474, 9.643], [9.389, 2.866, 3.737], [10.314, 6.088, 1.56], [2.189, 0.635, 7.985], [2.088, 9.007, 5.952], [7.214, 10.608, 7.579], [7.228, 4.33, 4.901]], "Sn": [[7.2, 7.523, 10.054], [9.368, 0.985, 3.09], [0.343, 10.794, 0.242], [9.901, 7.182, 8.237], [6.472, 0.162, 5.524], [5.439, 5.108, 5.514], [7.224, 2.603, 0.486], [5.222, 9.622, 8.403], [4.448, 0.013, 2.214], [10.198, 4.985, 10.666], [1.321, 9.789, 7.647], [1.023, 2.125, 8.774]], "Zn": [[2.296, 4.547, 9.941], [2.486, 4.905, 4.691], [6.95, 8.169, 6.555], [7.79, 4.535, 8.246], [1.22, 9.669, 3.377], [1.088, 1.688, 5.054], [4.515, 8.375, 0.735], [3.539, 7.553, 3.639], [1.463, 6.185, 1.622], [3.436, 10.146, 5.271], [0.476, 6.674, 4.619], [8.278, 2.777, 5.452]], "Zr": [[3.991, 2.486, 4.072], [9.508, 9.637, 5.193], [5.098, 5.21, 1.595]]}}, "structure_relaxed_by_dft": {"cubic_cell_side_angstrom": 10.884, "positions_angstrom": {"In": [[8.435, 6.096, 5.294], [1.999, 7.751, 9.903], [3.807, 1.312, 10.413], [8.89, 4.654, 2.696], [9.739, 8.168, 1.887], [3.761, 1.951, 7.157], [6.816, 1.8, 8.24], [7.42, 10.326, 0.787], [10.792, 4.314, 6.616], [1.449, 2.662, 1.802], [9.0, 10.568, 8.835], [6.797, 8.017, 3.208], [4.927, 5.033, 9.252], [2.766, 7.085, 6.977]], "O": [[5.669, 6.39, 10.711], [7.796, 1.248, 1.867], [5.412, 1.477, 0.848], [4.589, 4.375, 3.453], [8.347, 0.776, 5.026], [0.115, 6.648, 9.891], [5.038, 7.087, 2.457], [5.01, 9.847, 6.33], [1.39, 5.689, 6.147], [7.621, 1.012, 10.031], [3.899, 6.478, 5.356], [3.866, 3.718, 5.824], [8.445, 5.854, 9.672], [5.997, 9.262, 10.283], [8.434, 2.873, 7.375], [10.15, 5.115, 4.648], [3.321, 8.778, 8.399], [10.868, 1.205, 1.763], [8.918, 9.87, 2.987], [9.379, 10.016, 0.108], [3.059, 5.993, 8.828], [7.322, 9.281, 4.945], [0.287, 4.024, 9.027], [1.178, 4.397, 0.681], [0.848, 7.782, 7.782], [0.083, 0.21, 4.331], [3.995, 4.254, 0.238], [10.298, 10.229, 7.059], [3.609, 10.205, 0.499], [9.125, 3.576, 0.705], [5.96, 4.976, 7.46], [3.178, 1.578, 2.403], [8.414, 6.726, 3.248], [5.935, 9.597, 2.128], [4.858, 0.742, 8.687], [8.647, 8.48, 8.995], [9.035, 7.91, 6.357], [1.876, 3.18, 3.848], [3.254, 9.536, 3.386], [0.697, 9.219, 1.541], [3.035, 2.949, 8.878], [2.003, 6.365, 3.42], [6.829, 4.236, 1.705], [1.753, 1.541, 10.76], [5.315, 0.842, 3.892], [3.004, 1.15, 5.354], [6.102, 7.762, 8.191], [10.712, 8.366, 4.119], [6.455, 6.848, 5.159], [2.918, 7.12, 0.712], [9.262, 5.524, 7.26], [5.789, 1.89, 6.332], [10.448, 1.032, 9.48], [7.794, 8.05, 1.015], [0.722, 2.495, 6.751], [1.002, 9.578, 9.646], [6.485, 3.466, 9.625], [9.387, 2.865, 3.722], [10.283, 6.073, 1.555], [2.192, 0.638, 7.975], [2.076, 8.99, 5.92], [7.202, 10.588, 7.563], [7.21, 4.319, 4.89]], "Sn": [[7.189, 7.511, 10.041], [9.354, 0.982, 3.085], [0.349, 10.78, 0.239], [9.89, 7.179, 8.219], [6.462, 0.159, 5.506], [5.426, 5.103, 5.504], [7.222, 2.6, 0.484], [5.209, 9.612, 8.4], [4.439, 0.004, 2.195], [10.177, 4.978, 10.648], [1.327, 9.776, 7.627], [1.022, 2.129, 8.758]], "Zn": [[2.279, 4.55, 9.931], [2.481, 4.891, 4.696], [6.921, 8.158, 6.541], [7.777, 4.53, 8.238], [1.229, 9.644, 3.37], [1.087, 1.685, 5.04], [4.521, 8.347, 0.742], [3.529, 7.539, 3.637], [1.453, 6.171, 1.63], [3.436, 10.126, 5.255], [0.473, 6.672, 4.627], [8.273, 2.77, 5.436]], "Zr": [[3.992, 2.478, 4.063], [9.49, 9.623, 5.186], [5.092, 5.203, 1.593]]}}, "run_times": ["melt and quench on the learned potential PET-MAD-S 1.6 (with VASP's single points, to correct its pressure), 6 runs (102 to 104 atoms): 2,715 to 6,246 s each on 16 vCPUs (AMD EPYC, Intel Xeon).", "r²SCAN+rVV10 relaxation in VASP, 6 runs (102 to 104 atoms): 1,088 to 3,386 s each on 16 vCPUs (AMD EPYC).", "r²SCAN response to a field in VASP, 4 runs (102 to 104 atoms): 1,857 to 3,535 s each on 16 vCPUs (AMD EPYC, Intel Xeon).", "r²SCAN+rVV10 force constants in VASP, 4 runs (102 to 104 atoms): 1,981 to 2,363 s each on 16 vCPUs (AMD EPYC).", "r²SCAN+rVV10 elastic constants in VASP, 6 runs (102 to 104 atoms): 2,268 to 4,145 s each on 16 vCPUs (AMD EPYC, Intel Xeon).", "HSE06 levels in VASP, 4 runs (102 to 104 atoms): 260 to 432 s each on 16 vCPUs (AMD EPYC).", "r²SCAN optical spectrum in VASP, 4 runs (102 to 104 atoms): 1,912 to 2,508 s each on 16 vCPUs (AMD EPYC, Intel Xeon)."]}